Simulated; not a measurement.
{"material": "amorphous SiO₂/largely crystalline HfO₂ with an oxide layer of C, at 10.9×10¹⁴ cations/cm²", "family": "thinner and thicker dipole layers between amorphous silica and largely crystalline hafnia", "design": {"dopant": "C", "codopant": null, "share": 50, "cations": 12}, "added_cations_1e14_per_cm2": {"C": 10.88}, "method": "Learned potentials made this structure. NEP89 quenched the two films, and PET-MAD relaxed them, and then, with every mass set to 25 u, melted the middle of the stack at 5000 K, held it at 3200 K for 4.5 ps, cooled it to 1400 K in 9 ps and then to 100 K, and relaxed it. r²SCAN at 500 eV (PAW, Γ point, dipole correction) then relaxed it for up to 12 steps, towards 0.12 eV/Å. Atoms tagged 0 stayed where the potentials put them, and those tagged 2 moved as one body. The undoped stacks' and crystalline oxides' values were calculated beforehand in the DFT code, with the same PAW files. A threshold shift is the vacuum step of a blank, which is the same stack with a layer of HfO₂, less this stack's. In trials with C alone, at eight cations a cell, no chain of bonds joined the silica to the hafnia in 12 of 16 cells. The shift of such a cell is that of two separate faces with the oxide between them, and not of a bonded gate stack. About half of the carbon was free CO₂. The blank's layer has as many cations as this one. What HSE06 adds to the blank is taken from a blank with eight. No cell was tested for whether bonds still join the silica to the hafnia.", "check_against_measurements": "At this dose the method failed its check. With La, Al and Y, mean shifts from the blank were 0.37 V off, where predicting no shift gives 0.29, though the three came out in the measured order. From the stack with no layer, which wasn't the check's zero, they were 0.20 V off. The measured values were interpolated or scaled from other doses, and the other elements and quantities are unchecked at this one. No measured shift was compared for C.", "limits": "There is no silicon channel, gate metal or fixed charge, and the layer was put at the interface by hand. The potentials have no explicit long-range electrostatics. PET-MAD's energies favour large dipoles more than r²SCAN's do, so it probably exaggerates differences between layers. The slab's free faces can set its gap. The melt's height is fixed by an assumed volume for each oxide, which the added thickness mostly repeats.", "note": "This is one small glass. Its step scatters from glass to glass by 0.6 to 1.2 V, depending on the layer, so only the mean of many is a prediction. A state's shares are as the DFT code divides it among the atoms, and another division would give other shares.", "zero_of_the_shifts": "The blank only adds HfO₂ to HfO₂, which should shift nothing, yet its vacuum step lies 0.41 ± 0.05 V from that of the stack with no layer, for an unknown cause. So the zero of these shifts is unsure by about that much, and those from the blank were mostly more negative than the measured ones.", "r2SCAN": {"vacuum_step_hafnia_less_silica_eV": 0.975, "slab_gap_eV": 3.398, "highest_filled_state_shares": {"Si": 0.0, "O": 0.96, "Hf": 0.04, "C": 0.0}, "lowest_empty_state_shares": {"Si": 0.25, "O": 0.73, "Hf": 0.0, "C": 0.03}, "threshold_shift_V": -2.58, "largest_force_left_eV_per_angstrom": 0.449, "dopants": {"C": {"effective_coordination_number": 2.0, "oxygen_bond_angstrom": 1.161, "share_of_its_oxygens_on_Si": 0.0, "share_of_its_oxygens_on_Hf": 0.12}}, "Si_O_Si_bridges": 48, "oxygens_on_one_Si": 0, "O_O_bonds": 0}, "structure_from_the_learned_potentials": {"cell_angstrom": [10.5, 10.5, 32.0], "elements": "Si Si Si O Si O Si O O O O Si Si Si Si O O Si O Si Si O O Si O Si O O Si O O Si O Si O Si Si O Si Si Si O O O O O O O O Si O O O O Si O O O O O O O O O O O O O O O O O O Hf Hf O O O O O O O O O Hf O O O O O O O O Hf O O O Hf O Hf O O Hf O Hf Hf Hf O O O Hf O O Hf Hf O O Hf O O Hf Hf O O O Hf Hf O O Hf Hf O Hf O O O O Hf Hf O O Hf O O O O O O C O O O C C C O C C O O O O C O C O O C O O O O O O C O C O C O", "tags": "101111000111011101011101101001101000010001110000010101001001000001010111211112112111222122212111221211221122222222112222112121111211212112121221111111111111111111111111111111111111", "positions_angstrom": [[2.868, 6.767, 11.222], [4.583, 10.281, 6.088], [5.609, 6.039, 11.027], [0.71, 0.202, 11.115], [9.72, 8.675, 12.082], [8.273, 3.724, 10.045], [7.96, 3.932, 8.474], [3.571, 0.845, 5.33], [2.392, 4.998, 7.592], [2.024, 2.636, 12.037], [5.87, 6.854, 9.652], [8.415, 6.144, 11.794], [2.43, 1.911, 5.847], [3.052, 1.462, 11.489], [4.523, 3.287, 10.26], [2.959, 0.935, 9.914], [4.439, 0.126, 7.691], [1.819, 4.021, 11.176], [9.932, 1.533, 7.346], [9.405, 3.601, 11.182], [9.644, 0.688, 11.169], [4.344, 6.597, 11.866], [4.771, 2.489, 8.869], [1.661, 9.634, 11.97], [5.515, 4.472, 10.623], [3.667, 1.329, 8.492], [3.134, 6.542, 9.648], [2.744, 3.464, 5.419], [8.448, 7.494, 6.645], [8.994, 7.38, 12.671], [2.86, 0.142, 12.431], [3.612, 7.319, 6.375], [1.937, 5.539, 11.808], [7.721, 10.218, 5.906], [0.664, 5.128, 5.726], [2.115, 6.365, 8.424], [6.062, 6.389, 8.114], [9.428, 2.132, 11.862], [2.249, 4.91, 5.967], [8.604, 1.15, 8.2], [9.87, 1.815, 5.742], [3.016, 3.896, 10.095], [10.142, 8.386, 10.51], [8.726, 6.363, 10.189], [9.361, 3.34, 5.405], [0.924, 1.578, 5.278], [7.606, 2.42, 8.015], [9.434, 7.773, 7.923], [8.337, 8.736, 5.604], [9.843, 7.245, 9.394], [4.711, 6.505, 7.253], [8.72, 3.586, 17.578], [7.852, 10.403, 7.519], [8.847, 10.045, 12.027], [9.651, 4.77, 6.149], [9.295, 4.494, 7.721], [0.664, 6.378, 9.113], [6.132, 10.405, 5.561], [3.072, 6.178, 5.319], [9.075, 4.751, 12.276], [4.128, 8.732, 5.789], [7.008, 7.414, 7.339], [8.808, 6.131, 5.814], [6.715, 4.896, 8.103], [2.352, 7.602, 7.385], [0.552, 8.989, 12.978], [8.712, 0.802, 5.163], [2.361, 8.292, 11.385], [2.51, 1.845, 7.474], [9.022, 0.786, 9.694], [6.841, 6.179, 12.038], [0.353, 3.886, 10.521], [8.667, 1.722, 26.764], [3.138, 6.96, 22.648], [8.389, 10.47, 22.672], [4.514, 6.968, 21.183], [6.969, 10.482, 21.163], [8.637, 3.472, 24.809], [2.016, 1.713, 22.921], [9.793, 5.228, 23.161], [0.983, 8.708, 26.837], [4.541, 8.706, 23.144], [1.709, 6.939, 21.116], [4.51, 3.465, 21.201], [4.792, 5.21, 25.293], [8.671, 8.714, 26.773], [8.634, 10.461, 24.817], [4.511, 10.454, 21.193], [5.912, 3.463, 24.997], [3.422, 1.714, 26.775], [8.64, 6.972, 24.808], [4.542, 1.708, 23.142], [0.667, 6.966, 25.008], [3.132, 3.462, 22.656], [1.71, 10.46, 21.135], [1.707, 3.488, 21.144], [3.423, 8.705, 26.764], [7.381, 6.963, 26.39], [9.8, 8.704, 23.138], [10.047, 5.218, 25.295], [7.27, 1.718, 22.967], [6.333, 9.715, 15.836], [7.376, 3.467, 26.39], [3.388, 6.943, 24.815], [8.387, 6.968, 22.65], [3.131, 10.461, 22.652], [10.047, 8.713, 25.306], [3.382, 10.467, 24.819], [3.383, 3.454, 24.81], [3.421, 5.201, 26.77], [10.048, 1.715, 25.302], [0.981, 1.716, 26.832], [0.978, 5.216, 26.827], [7.379, 10.465, 26.398], [5.798, 8.714, 21.533], [9.755, 10.456, 21.208], [0.66, 3.465, 25.011], [2.132, 10.461, 26.407], [6.232, 8.711, 26.821], [0.661, 10.463, 25.024], [5.798, 5.205, 21.525], [0.555, 5.208, 21.579], [6.226, 5.214, 26.819], [2.018, 8.704, 22.928], [8.668, 5.222, 26.76], [8.381, 3.466, 22.665], [5.812, 1.725, 21.544], [9.76, 6.941, 21.17], [4.09, 1.2, 15.115], [2.131, 6.957, 26.4], [0.552, 8.723, 21.519], [7.649, 1.097, 15.515], [4.791, 1.715, 25.299], [6.968, 6.97, 21.134], [6.229, 1.72, 26.822], [7.264, 8.715, 22.942], [7.267, 5.222, 22.935], [4.799, 8.709, 25.297], [0.545, 1.719, 21.507], [5.907, 10.464, 25.013], [9.801, 1.714, 23.138], [2.131, 3.461, 26.398], [5.913, 6.96, 24.999], [4.54, 5.215, 23.135], [8.317, 6.321, 15.334], [0.442, 1.172, 16.895], [0.272, 6.706, 17.831], [8.103, 10.15, 18.376], [6.996, 0.152, 15.659], [0.401, 8.684, 19.031], [6.018, 5.284, 19.074], [2.014, 5.218, 22.976], [0.43, 1.437, 18.015], [5.591, 3.74, 15.339], [8.972, 3.578, 16.44], [3.714, 7.264, 17.893], [3.415, 0.264, 15.246], [3.91, 6.604, 14.846], [9.141, 8.42, 15.874], [6.962, 3.455, 21.158], [5.502, 1.636, 19.082], [7.714, 6.549, 18.132], [7.18, 9.563, 18.728], [0.419, 1.728, 19.14], [0.332, 7.691, 18.424], [5.532, 3.975, 14.208], [2.988, 5.899, 14.896], [6.879, 5.922, 18.612], [4.836, 7.298, 14.832], [2.746, 9.831, 15.399], [4.508, 2.202, 11.495], [9.762, 3.495, 21.211], [6.235, 8.948, 19.04], [5.654, 3.534, 16.483], [8.728, 7.372, 15.587], [3.508, 0.93, 18.137], [4.491, 1.286, 18.614], [2.912, 5.127, 18.305], [3.315, 6.194, 18.105], [9.242, 3.564, 15.317]]}, "structure_after_r2SCAN": {"cell_angstrom": [10.5, 10.5, 32.0], "elements": "Si Si Si O Si O Si O O O O Si Si Si Si O O Si O Si Si O O Si O Si O O Si O O Si O Si O Si Si O Si Si Si O O O O O O O O Si O O O O Si O O O O O O O O O O O O O O O O O O Hf Hf O O O O O O O O O Hf O O O O O O O O Hf O O O Hf O Hf O O Hf O Hf Hf Hf O O O Hf O O Hf Hf O O Hf O O Hf Hf O O O Hf Hf O O Hf Hf O Hf O O O O Hf Hf O O Hf O O O O O O C O O O C C C O C C O O O O C O C O O C O O O O O O C O C O C O", "tags": "101111000111011101011101101001101000010001110000010101001001000001010111211112112111222122212111221211221122222222112222112121111211212112121221111111111111111111111111111111111111", "positions_angstrom": [[2.882, 6.779, 11.23], [4.583, 10.281, 6.088], [5.619, 6.04, 11.027], [0.719, 0.21, 11.124], [9.743, 8.67, 12.085], [8.291, 3.726, 10.039], [7.96, 3.932, 8.474], [3.571, 0.845, 5.33], [2.392, 4.998, 7.592], [2.048, 2.643, 12.044], [5.867, 6.853, 9.649], [8.427, 6.143, 11.791], [2.43, 1.911, 5.847], [3.063, 1.468, 11.491], [4.532, 3.291, 10.262], [2.967, 0.934, 9.916], [4.439, 0.126, 7.691], [1.836, 4.031, 11.199], [9.932, 1.533, 7.346], [9.416, 3.601, 11.184], [9.648, 0.687, 11.169], [4.361, 6.611, 11.863], [4.771, 2.489, 8.869], [1.679, 9.642, 11.968], [5.53, 4.474, 10.622], [3.667, 1.329, 8.492], [3.127, 6.54, 9.653], [2.744, 3.464, 5.419], [8.448, 7.494, 6.645], [9.025, 7.368, 12.666], [2.875, 0.148, 12.43], [3.612, 7.319, 6.375], [1.959, 5.551, 11.827], [7.721, 10.218, 5.906], [0.664, 5.128, 5.726], [2.115, 6.365, 8.424], [6.062, 6.389, 8.114], [9.432, 2.132, 11.855], [2.249, 4.91, 5.967], [8.604, 1.15, 8.2], [9.87, 1.815, 5.742], [3.029, 3.909, 10.11], [10.158, 8.383, 10.508], [8.734, 6.362, 10.187], [9.361, 3.34, 5.405], [0.924, 1.578, 5.278], [7.606, 2.42, 8.015], [9.434, 7.773, 7.923], [8.337, 8.736, 5.604], [9.85, 7.244, 9.393], [4.711, 6.505, 7.253], [10.106, 3.489, 16.79], [7.852, 10.403, 7.519], [8.869, 10.036, 12.028], [9.651, 4.77, 6.149], [9.295, 4.494, 7.721], [0.663, 6.371, 9.105], [6.132, 10.405, 5.561], [3.072, 6.178, 5.319], [9.066, 4.744, 12.277], [4.128, 8.732, 5.789], [7.008, 7.414, 7.339], [8.808, 6.131, 5.814], [6.715, 4.896, 8.103], [2.352, 7.602, 7.385], [0.58, 8.981, 12.97], [8.712, 0.802, 5.163], [2.388, 8.312, 11.364], [2.51, 1.845, 7.474], [9.029, 0.775, 9.69], [6.853, 6.197, 12.029], [0.37, 3.902, 10.545], [9.215, 1.474, 26.754], [3.694, 6.713, 22.638], [8.945, 10.216, 22.657], [5.077, 6.711, 21.164], [7.537, 10.228, 21.122], [9.184, 3.225, 24.8], [2.564, 1.462, 22.927], [10.341, 4.981, 23.135], [1.53, 8.46, 26.827], [5.089, 8.457, 23.117], [2.282, 6.702, 21.087], [5.074, 3.206, 21.192], [5.339, 4.962, 25.284], [9.218, 8.466, 26.763], [9.182, 10.213, 24.808], [5.069, 10.211, 21.173], [6.459, 3.215, 24.987], [3.969, 1.466, 26.766], [9.188, 6.724, 24.798], [5.089, 1.455, 23.125], [1.214, 6.718, 24.998], [3.69, 3.21, 22.65], [2.277, 10.218, 21.121], [2.273, 3.222, 21.133], [3.97, 8.457, 26.754], [7.928, 6.715, 26.38], [10.342, 8.455, 23.12], [10.595, 4.97, 25.285], [7.82, 1.462, 22.951], [6.614, 10.405, 16.119], [7.923, 3.22, 26.38], [3.936, 6.696, 24.806], [8.947, 6.719, 22.638], [3.69, 10.215, 22.646], [10.595, 8.465, 25.297], [3.929, 10.219, 24.809], [3.93, 3.206, 24.8], [3.968, 4.953, 26.76], [10.595, 1.468, 25.292], [1.528, 1.468, 26.822], [1.525, 4.968, 26.818], [7.926, 10.217, 26.388], [6.355, 8.463, 21.522], [10.32, 10.208, 21.196], [1.207, 3.218, 25.001], [2.68, 10.213, 26.397], [6.779, 8.463, 26.812], [1.208, 10.215, 25.014], [6.359, 4.949, 21.535], [1.117, 4.957, 21.565], [6.774, 4.966, 26.809], [2.567, 8.456, 22.924], [9.215, 4.974, 26.751], [8.943, 3.217, 22.654], [6.376, 1.472, 21.549], [10.325, 6.696, 21.158], [4.062, 1.288, 15.094], [2.678, 6.71, 26.391], [1.111, 8.48, 21.522], [8.161, 1.457, 15.364], [5.338, 1.467, 25.29], [7.54, 6.717, 21.102], [6.776, 1.473, 26.813], [7.809, 8.464, 22.922], [7.816, 4.974, 22.925], [5.346, 8.461, 25.287], [1.112, 1.469, 21.526], [6.454, 10.216, 25.003], [10.344, 1.469, 23.121], [2.679, 3.214, 26.389], [6.46, 6.712, 24.989], [5.088, 4.967, 23.116], [8.297, 5.822, 15.187], [0.926, 0.604, 16.942], [0.947, 6.344, 17.999], [8.621, 9.887, 18.347], [7.394, 0.678, 15.743], [0.921, 8.424, 19.034], [6.643, 5.06, 19.043], [2.564, 4.973, 22.95], [0.906, 1.027, 18.018], [5.862, 3.83, 15.072], [10.499, 3.521, 15.699], [4.076, 7.128, 18.182], [3.648, 0.204, 15.2], [4.619, 6.988, 15.01], [8.928, 8.0, 15.703], [7.53, 3.205, 21.137], [5.993, 1.393, 19.029], [8.423, 6.294, 18.212], [7.689, 9.313, 18.707], [0.886, 1.485, 19.083], [0.93, 7.372, 18.527], [5.775, 3.927, 13.92], [3.615, 6.403, 15.004], [7.55, 5.696, 18.673], [5.632, 7.558, 15.019], [3.233, 9.622, 15.305], [4.52, 2.201, 11.488], [10.324, 3.246, 21.194], [6.735, 8.693, 18.989], [5.943, 3.738, 16.228], [8.609, 6.913, 15.444], [3.852, 0.904, 18.276], [4.904, 1.143, 18.682], [3.63, 4.954, 18.859], [3.858, 6.046, 18.551], [10.902, 3.551, 14.612]]}, "run_times": ["melt and quench of 2 cells with the learned potential PET-MAD, 64 runs (180 atoms): 2,877 to 6,051 s each on 4 vCPUs (AMD EPYC, Intel Xeon).", "r²SCAN relaxation, 117 runs (180 atoms): 285 to 1,718 s each on 16 vCPUs (AMD EPYC, Intel Xeon).", "HSE06 single point, 3 runs (180 atoms): 545 to 676 s each on 16 vCPUs (AMD EPYC).", "r²SCAN relaxation, 4 runs (180 atoms): 902 to 1,943 s each on 16 vCPUs (AMD EPYC, Intel Xeon)."]}